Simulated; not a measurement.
{"formula": "C18H36I20N4", "space_group": "P-1", "property": "refractive index and optical absorption", "method": {"name": "r²SCAN+rVV10 by independent particles, moved to HSE06's gap, without excitons, local fields, phonons or spin–orbit coupling", "program": "dft", "known_error": "In our tests on 54 crystals with direct gaps over 1.2 eV, it missed the refractive index measured below the gap by 3% on average, while Abbe numbers were about a quarter too high, and absorption near the edge was often only half the measured."}, "notes": ["Local fields would lower the index and the absorption most for light polarised perpendicular to its chains. If p, d or f levels of I form a band edge, spin–orbit coupling mixes them, which can brighten a weak or forbidden transition, though not one that parity forbids, and can shrink the spread between polarisations.", "The onsets share the error of HSE06's gap. In our tests on 150 semiconductors to which it gave 1 to 4 eV, HSE06 missed the measured gap by 0.3 eV on average, and was up to about 1 eV too narrow in ionic ones.", "Coordinates of k are in the reciprocal axes of the conventional cell.", "The remaining notes are on the crystal's structure and ground state.", "With spin–orbit coupling a gap in r²SCAN+rVV10 is usually too narrow, so it needn't be nearer the real one than the gap without."], "caution": "Some of these results are doubtful; see the notes after them.", "values": {"refractive_index_at_long_wavelengths": 2.43, "electronic_permittivity": 5.9, "refractive_index_at_589_nm": 3.14, "refractive_index_at_589_nm_by_polarisation": {"at 40° from c": 2.7, "at 44° from b": 2.71, "at 11° from a": 3.88}, "birefringence_at_long_wavelengths": 0.422, "birefringence_at_589_nm": 1.185, "abbe_number": null, "onset_of_direct_absorption_at_1_per_μm_eV": 1.77, "onset_above_band_gap_eV": 0.09, "onset_of_direct_absorption_at_10_per_μm_eV": 1.99, "direct_absorption_at_589_nm_per_μm": 12, "efficiency_of_an_ideal_solar_cell_0.5_μm_thick_by_direct_absorption_percent": 27.2}, "structure": {"cell": {"a": 9.165, "b": 9.553, "c": 15.173, "alpha": 92.19, "beta": 94.53, "gamma": 90.99}, "sites": [["C", "2i", 0.0445, 0.1028, 0.1129], ["C", "2i", 0.0708, 0.0248, 0.0259], ["C", "2i", 0.0714, 0.1454, 0.3075], ["C", "2i", 0.0893, 0.2125, 0.4019], ["C", "2i", 0.1683, 0.3569, 0.2452], ["C", "2i", 0.1629, 0.4264, 0.3384], ["C", "2i", 0.1909, 0.1257, 0.1652], ["C", "2i", 0.3367, 0.1809, 0.3035], ["C", "2i", 0.346, 0.2657, 0.3918], ["H", "2i", -0.0134, 0.258, 0.4194], ["H", "2i", -0.0101, 0.2015, 0.0994], ["H", "2i", 0.0332, 0.8286, 0.7265], ["H", "2i", 0.0284, 0.9608, 0.8505], ["H", "2i", 0.0536, 0.4638, 0.3486], ["H", "2i", 0.0668, 0.3707, 0.2042], ["H", "2i", 0.0819, 0.0319, 0.3074], ["H", "2i", 0.1227, 0.1357, 0.4504], ["H", "2i", 0.1326, 0.0933, 0.9853], ["H", "2i", 0.1397, 0.9341, 0.0397], ["H", "2i", 0.2404, 0.0249, 0.179], ["H", "2i", 0.24, 0.5148, 0.3476], ["H", "2i", 0.2602, 0.3962, 0.2109], ["H", "2i", 0.2663, 0.1862, 0.1284], ["H", "2i", 0.3456, 0.0687, 0.3129], ["H", "2i", 0.3783, 0.1991, 0.4465], ["H", "2i", 0.42, 0.2141, 0.2607], ["H", "2i", 0.4255, 0.3522, 0.3923], ["N", "2i", 0.1896, 0.2021, 0.2544], ["N", "2i", 0.202, 0.3247, 0.4063], ["I", "2i", 0.046, 0.7456, 0.2192], ["I", "2i", 0.1421, 0.5408, 0.9866], ["I", "2i", 0.2309, 0.448, 0.5547], ["I", "2i", 0.2795, 0.5945, 0.7187], ["I", "2i", 0.2815, 0.0132, 0.6171], ["I", "2i", 0.2969, 0.8578, 0.459], ["I", "2i", 0.2882, 0.2008, 0.7979], ["I", "2i", 0.3533, 0.7301, 0.2312], ["I", "2i", 0.383, 0.9275, 0.8831], ["I", "2i", 0.4857, 0.6754, 0.9581]], "relaxed_in": "r²SCAN+rVV10", "starting_structure": "a measured one from the Crystallography Open Database"}, "ground_state": {"method": "r²SCAN+rVV10", "program": "dft", "energy_above_hull_meV_per_atom": 119, "magnetic_order": "none"}, "notes_on_the_results": {"notes": ["Every transition is moved up by 0.59 eV, which makes the least direct gap 1.68 eV, as in HSE06. That is also its band gap.", "The transition across r²SCAN+rVV10's least direct gap, at the zone-boundary point k = (0.5, 0.5, −0.5), is weak: its Kane energy 2|p|²/m is 0.11 eV, as a mean over polarisations. That is summed over the 2 transitions within about 0.03 eV of the lowest. The first transition at that point whose mean Kane energy is 1 eV or more lies 0.30 eV higher.", "Some polarisation reaches 1 per μm at 1.69 eV, and at 2.43 eV all of them do, a spread of 0.74 eV. The first polarisation lies at 45° from b and the last at 29° from c, 88° apart.", "Up to 9 eV, the mean ε₂, smoothed by 0.1 eV, has peaks of 7.7 at 3.0 eV and 6.9 at 4.1 eV.", "Light of 589 nm lies above the direct gap, so the index there is the real part of a complex one, which we haven't tested and which can change fast with the wavelength. The mean index doesn't rise from 656 nm to 486, where it is 3.12 and 2.81, so it has no Abbe number.", "Sunlight (AM1.5G) offers 23.2 mA/cm² above the band gap of 1.68 eV, of which a film 500 nm thick on a mirror, with no reflection at its front, absorbs 21.4. With only the radiative loss of a perfect absorber with that gap, a film's efficiency would be 27.2%.", "Spin–orbit coupling, which is left out, narrows the least direct gap by 0.15 eV, and may move the onsets by as much.", "The remaining notes are on the crystal's structure and ground state.", "The ground state's band edges weren't searched for again with spin–orbit coupling, so its gap with that may be too wide.", "At its size, the gap in r²SCAN+rVV10 is typically 20 to 40% too narrow, by our tests, and can be under half the real one."]}, "run_times": {"this_property": ["HSE06 single point with band energies (78 atoms, 4 k-points, bands at 8 k-points): 3.5 min on 32 vCPUs (Intel Xeon).", "r²SCAN+rVV10 single point with independent-particle optics (78 atoms, 18 k-points, 498 bands, k·p interpolation between the k-points): 3.8 min on 16 vCPUs (Intel Xeon).", "r²SCAN+rVV10 single point with independent-particle optics (78 atoms, 18 k-points, 1 k-point for the optics, 103 empty bands): 1.8 min on 16 vCPUs (Intel Xeon).", "Together these used 3.4 vCPU-hours."]}}